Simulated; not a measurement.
{"formula": "Hf2SnC", "space_group": "R3m", "property": "electric field gradients and quadrupole couplings", "method": {"name": "r²SCAN", "program": "dft", "known_error": "In our tests on 74 crystals, 83 quadrupole couplings of various elements lay typically 10% from the measured ones, and within 25% four times in five, though small ones can be far off."}, "notes": ["The gradients are for atoms at rest. Vzz is the tensor's principal value of largest size. A coupling is the size of eQVzz/h, for the isotope's tabulated quadrupole moment Q (Stone, IAEA, INDC(NDS)-0833, 2021). A site's number counts its element's sites in the structure's order.", "Spin–orbit coupling is left out, which can move the gradients at and beside Hf and Sn. In our tests it moved some heavy elements' by next to nothing, and Bi's in Bi₂Se₃ by over half."], "caution": "Some of these results are doubtful; see the notes after them.", "values": {"sites": {"Hf1": {"Vzz_1e21_V_per_m2": 11.6, "asymmetry": 0.0, "Vzz_axis": "along c", "isotope": "177Hf", "quadrupole_coupling_size_MHz": 943, "highest_NQR_line_MHz": 202}, "Hf2": {"Vzz_1e21_V_per_m2": 11.5, "asymmetry": 0.0, "Vzz_axis": "along c", "isotope": "177Hf", "quadrupole_coupling_size_MHz": 933, "highest_NQR_line_MHz": 200}, "Sn": {"Vzz_1e21_V_per_m2": -28.7, "asymmetry": 0.0}, "C": {"Vzz_1e21_V_per_m2": 0.08, "asymmetry": 0.0}}}, "structure": {"cell": {"a": 3.318, "c": 21.847}, "sites": [["Hf", "3a", 0, 0, 0], ["Hf", "3a", 0, 0, 0.2206], ["Sn", "3a", 0, 0, 0.4429], ["C", "3a", 0, 0, 0.6113]], "relaxed_in": "r²SCAN", "starting_structure": "a calculated one from the Alexandria database"}, "ground_state": {"method": "r²SCAN", "program": "dft", "energy_above_hull_meV_per_atom": 18, "magnetic_order": "none"}, "notes_on_the_results": {"notes": ["At Sn and C, a coarser mesh of k-points may change the gradient by up to a quarter, or by 0.04 × 10²¹ V/m² where it is small.", "The remaining notes are on the crystal's structure and ground state.", "The crystal lies 18 meV per atom above another structure of this formula, one from the Materials Project in space group P6_3/mmc."]}, "run_times": {"this_property": ["r²SCAN single point with electric field gradients (4 atoms, 17,150 k-points): 35 s on 16 vCPUs (AMD EPYC).", "r²SCAN single point with electric field gradients (4 atoms, 6,250 k-points): 53 s on 4 vCPUs (AMD EPYC).", "Together these used 13 vCPU-minutes."]}}